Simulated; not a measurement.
{"formula": "SmCoGe2", "space_group": "Cmcm", "property": "relaxed structure and formation energy", "method": {"name": "r²SCAN", "program": "our DFT code", "known_error": "On compounds of trivalent lanthanides with 4f in the core in our tests, it missed measured volumes by 1.5% and five formation enthalpies by 0.1 eV per atom on average. Its competing phases and elements may have used one too. Put on one zero, their energies agreed within 0.13 meV per atom in nine of ten, but about one magnetic run in fifty ended in another state."}, "notes": ["A learned potential took the relaxation's first steps, and DFT finished it. No distortion of lower symmetry was looked for, except any that an order of spins or orbitals brings, so the crystal may be unstable against one.", "The hull is built from a list of measured and predicted phases of these elements, in the same method. Most of those were relaxed by a learned potential and then loosely by DFT, which in a few left the potential's cell as it was.", "The states at the Fermi level are averaged over about 0.1 eV.", "A label such as Ge1 counts that element's sites, in the structure's order.", "Sm is calculated as trivalent, with its 4f electrons held in the core, so their moment and levels are left out. Its PAW file is pslibrary's, regenerated with an added f projector that was set by agreement with VASP.", "Holding 4f in the core leaves false steps in formation energy from one lanthanide to the next. The energy above the hull mostly cancels these steps. r²SCAN puts the magnetic metals Cr, Fe and Co too low in energy beside many of their compounds, so one that has been made can seem unstable, most of all where that element is among its competing phases. In our tests, the formation energies of CoSb, Co₂P, Zr₂Co, HfCo₂, FeGe, FeSi and Cr₃Si lay about 0.1 to 0.2 eV per atom above measured ones, but those of Pt's alloys with Cr or Fe (CrPt₃, FePt, FePt₃ and Fe₃Pt) lay about as far below. A frozen 4f shell overstates the lanthanides' contraction. In our r²SCAN tests against measured cells, insulators' volumes were typically 2% too large with Pr or Nd and 1 to 2% too small with Dy to Tm, against 0.5% too large with Y, La or Lu."], "caution": "Some of these results are doubtful; see the notes after them.", "values": {"formation_energy_eV_per_atom": -0.644, "energy_above_hull_meV_per_atom": 0, "band_gap_eV": 0.0, "states_at_fermi_level_per_eV_per_atom": 0.44, "unenhanced_sommerfeld_coefficient_mJ_per_K2_per_mol_of_atoms": 1.05, "density_g_per_cm3": 8.18, "volume_Å3_per_atom": 18.0, "magnetic_order_without_4f_moments": "none", "dimensions_of_bonding": 3, "is_polar": false, "nearest_neighbours_Å": {"Co–Ge": 2.26, "Sm–Ge": 3.12}, "neighbours": {"Sm": "10 Ge (4 at 3.12, 4 at 3.14 and 2 at 3.29 Å) and 4 Co at 3.19 Å", "Co": "5 Ge (1 at 2.26, 2 at 2.36 and 2 at 2.38 Å) and 4 Sm at 3.19 Å", "Ge1": "1 Co at 2.26 Å, 2 Ge at 2.56 Å and 6 Sm (4 at 3.14 and 2 at 3.29 Å)", "Ge2": "4 Co (2 at 2.36 and 2 at 2.38 Å), 4 Ge at 2.96 Å and 4 Sm at 3.12 Å"}, "shortest_distances_of_other_pairs_Å": {"Co–Co": 3.7}, "lowest_mixture_of_other_formulas": [{"formula": "Sm4Co3Ge8", "space_group": "Pmm2", "share_of_atoms": 0.75, "formation_energy_eV_per_atom": -0.656, "structure_is_by_analogy": true}, {"formula": "SmCo2Ge2", "space_group": "I4/mmm", "share_of_atoms": 0.25, "formation_energy_eV_per_atom": -0.563, "structure_is_from": "the Materials Project"}], "energy_above_that_mixture_meV_per_atom": -12}, "structure": {"cell": {"a": 4.194, "b": 16.468, "c": 4.171}, "sites": [["Sm", "4c", 0, 0.1091, 0.25], ["Co", "4c", 0, 0.3176, 0.25], ["Ge", "4c", 0, 0.4547, 0.25], ["Ge", "4c", 0, 0.7497, 0.25]], "relaxed_in": "r²SCAN", "before_relaxation": {"source": "a calculated one from the Materials Project", "space_group": "Cmcm", "cell": {"a": 4.201, "b": 16.504, "c": 4.157}, "sites": [["Sm", "4c", 0, 0.1093, 0.25], ["Co", "4c", 0, 0.3176, 0.25], ["Ge", "4c", 0, 0.4545, 0.25], ["Ge", "4c", 0, 0.7497, 0.25]]}}, "notes_on_the_results": {"notes": ["The formation energy is relative to rhombohedral Sm, ferromagnetic fcc Co (lower in r²SCAN than its usual form) and diamond Ge.", "Learned potentials relaxed some other structures of this formula and put them higher, and DFT didn't calculate them, so one may still be lower. The nearest is in space group Immm, and is estimated to lie about 55 meV per atom higher.", "The relaxed crystal is itself among the listed phases, one from the Materials Project, and the Materials Project or the COD lists a sample in its space group.", "No state is clearly lower than this one, of those found from ten collinear starts."]}, "run_times": {"relaxation_and_ground_state": ["The learned potential PET-OMat, first guess at the structure, which DFT may not use (8 atoms): 7 s on 4 vCPUs (AMD EPYC).", "Our DFT code, r²SCAN single point, 8 runs (8 atoms): from 10 s (280 k-points, light settings) to 27 s (280 k-points, spin-polarised, light settings) on 4 vCPUs (AMD EPYC), summing to 2.6 min.", "Our DFT code, r²SCAN single point, 7 runs (16 atoms, spin-polarised): from 16 s (140 k-points, light settings) to 57 s (288 k-points) on 16 vCPUs (AMD EPYC), summing to 3.3 min.", "Our DFT code, r²SCAN relaxation (8 atoms, 280 k-points, 5 steps): 10 s on 16 vCPUs (AMD EPYC).", "Our DFT code, r²SCAN single point with band energies (8 atoms, 320 k-points, bands at 258 k-points): 11 s on 16 vCPUs (AMD EPYC).", "Together these used 70 vCPU-minutes."]}}